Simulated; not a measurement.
{"formula": "Mg4Zn3", "space_group": "R-3", "property": "electric field gradients and quadrupole couplings", "method": {"name": "r²SCAN", "program": "dft", "known_error": "In our tests on 74 crystals, 83 quadrupole couplings of various elements lay typically 10% from the measured ones, and within 25% four times in five, though small ones can be far off."}, "notes": ["The gradients are for atoms at rest. Vzz is the tensor's principal value of largest size. A coupling is the size of eQVzz/h, for the isotope's tabulated quadrupole moment Q (Stone, IAEA, INDC(NDS)-0833, 2021). A site's number counts its element's sites in the structure's order."], "caution": "Some of these results are doubtful; see the notes after them.", "values": {"sites": {"Mg1": {"Vzz_1e21_V_per_m2": -0.17, "asymmetry": 0.0, "isotope": "25Mg", "quadrupole_coupling_size_MHz": 0.796, "highest_NQR_line_MHz": 0.239}, "Mg2": {"Vzz_1e21_V_per_m2": -0.1, "asymmetry": 0.0, "isotope": "25Mg", "quadrupole_coupling_size_MHz": 0.48, "highest_NQR_line_MHz": 0.144}, "Mg3": {"Vzz_1e21_V_per_m2": -0.16, "asymmetry": 0.77, "isotope": "25Mg", "quadrupole_coupling_size_MHz": 0.747, "highest_NQR_line_MHz": 0.205}, "Zn": {"Vzz_1e21_V_per_m2": -0.9, "asymmetry": 0.99, "isotope": "67Zn", "quadrupole_coupling_size_MHz": 2.67, "highest_NQR_line_MHz": 0.707}}}, "structure": {"cell": {"a": 12.328, "c": 5.76}, "sites": [["Mg", "3a", 0, 0, 0], ["Mg", "3b", 0, 0, 0.5], ["Mg", "18f", 0.0511, 0.2492, 0.1796], ["Zn", "18f", 0.0499, 0.2325, 0.687]], "relaxed_in": "r²SCAN", "starting_structure": "a calculated one from the Alexandria database"}, "ground_state": {"method": "r²SCAN", "program": "dft", "energy_above_hull_meV_per_atom": 54, "magnetic_order": "none"}, "notes_on_the_results": {"notes": ["At Mg1, Mg2 and Mg3, a coarser mesh of k-points may change the gradient by up to a quarter, or by 0.04 × 10²¹ V/m² where it is small.", "Where the asymmetry is near 1, Vzz's sign and axis say little.", "The remaining notes are on the crystal's structure and ground state.", "Another structure of this formula, one from Alexandria in space group P6/mmm, lies 21 meV per atom below the crystal."]}, "run_times": {"this_property": ["r²SCAN single point with electric field gradients, 2 runs (14 atoms): 11 s (432 k-points) and 17 s (864 k-points) on 16 vCPUs (Intel Xeon)."]}}